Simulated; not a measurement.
{"formula": "La6SbP2Se3", "space_group": "C2/m", "property": "orbital make-up of the electronic states", "method": {"name": "r²SCAN+rVV10, with Löwdin's projections of the states", "program": "our DFT code", "known_error": "In our tests on 61 crystals, our DFT code and VASP agreed within 0.05 eV on a centre and 1 point on a share nine times in ten, but another choice of orbitals often changes a share by 10 to 60% of itself, and typically moves a centre by 0.1 eV, or by 0.3 for an early metal's d and 0.7 for a metal's p."}, "notes": ["Our DFT code projects the states on free atoms' orbitals, made orthogonal by Löwdin's method, and our own script averages over energy, so counts and shares are approximate.", "A shell's centre is the mean energy of the middle 80% of its filled states, over all its element's atoms, and its marks are the means around their 10% and 90% points. Its count includes its share of the bonds, so a formally empty shell has one too.", "Energies are from the Fermi level, and states are counted down to −12 eV, or −17 for La 5d, Sb 5s, Sb 5p, P 3p and Se 4p. A shell may have gaps between its marks, so its centre is a mean and needn't be a level. Weight in a distant band can pull a mark far out, and the centre too.", "Densities of states are of both spins, and are converged to about 5%, except beside narrow peaks and in dips. Those at the Fermi level are averaged over about 0.1 eV, so beside a steep edge they take in its tail.", "The rest of the states lies in shells that aren't named, such as most elements' outer s, or in no orbital, as between the atoms. Most metals' empty p shells aren't projected on, so their neighbours' counts and shares take in part of that weight.", "The d shell of La is wide enough to take in part of the neighbours' states, so its weight in the filled states and at the Fermi level can be too high.", "The f shell of La is empty in the free atom, so its count is mixed in from other states, and its weight in the filled states and at the Fermi level depends much on the projection.", "These states are calculated without spin–orbit coupling, which would split Sb 5p and Se 4p."], "values": {"filled_shells": {"La 5d": {"electrons_per_atom": 2.0, "centre_eV": null, "lower_mark_eV": null, "upper_mark_eV": -0.4}, "La 4f": {"electrons_per_atom": 0.2, "centre_eV": -2.32, "lower_mark_eV": -4.7, "upper_mark_eV": -0.2}, "Sb 5s": {"electrons_per_atom": 1.4, "centre_eV": -9.2, "lower_mark_eV": -9.3, "upper_mark_eV": -8.8}, "Sb 5p": {"electrons_per_atom": 3.6, "centre_eV": -2.31, "lower_mark_eV": -3.4, "upper_mark_eV": -1.8}, "P 3p": {"electrons_per_atom": 3.8, "centre_eV": -2.65, "lower_mark_eV": -3.4, "upper_mark_eV": -2.3}, "Se 4p": {"electrons_per_atom": 4.5, "centre_eV": -4.14, "lower_mark_eV": -4.7, "upper_mark_eV": -3.1}}, "states_at_the_fermi_level_per_eV_per_atom": 0.39, "mean_states_per_eV_per_atom_in_ranges_from_the_fermi_level": {"−1.5 to 0 eV": 0.17, "−0.3 to 0 eV": 0.36, "0 to 0.3 eV": 0.39, "0 to 1.5 eV": 0.77}, "shares_at_the_fermi_level_percent": {"La 5d": 75, "La 4f": 12, "Se 4p": 4, "Sb 5p": 2, "P 3p": 2, "the rest": 4}, "states_at_the_fermi_level_per_eV_per_atom_of_its_element": {"La 5d": 0.58, "La 4f": 0.095, "Sb 5s": 0.002, "Sb 5p": 0.1, "P 3p": 0.05, "Se 4p": 0.058}}, "structure": {"cell": {"a": 18.956, "b": 4.334, "c": 8.731, "beta": 103.24}, "sites": [["La", "4i", 0.1709, 0, 0.1004], ["La", "4i", 0.1711, 0, 0.5747], ["La", "4i", 0.4941, 0, 0.7384], ["Sb", "2a", 0, 0, 0], ["P", "4i", 0.332, 0, 0.6646], ["Se", "2c", 0, 0, 0.5], ["Se", "4i", 0.3359, 0, 0.1667]], "relaxed_in": "r²SCAN+rVV10", "starting_structure": "a calculated one from the Alexandria database"}, "ground_state": {"method": "r²SCAN+rVV10", "program": "our DFT code", "energy_above_hull_meV_per_atom": 23, "magnetic_order": "none"}, "notes_on_the_results": {"notes": ["Part of La 5d lies far down, among the s bands, which pull its lower mark down to −8.4 eV, and can pull its centre too, which comes out at −3.07 eV, so neither is given as a value.", "Within 1.5 eV of the Fermi level the density of states, per eV and atom and averaged over about 0.1 eV, is highest (1.80) at the upper end of that range. Within 1.5 eV of the Fermi level it is lowest (0.009) at −1.30 eV."]}, "run_times": {"this_property": ["Our DFT code, r²SCAN+rVV10 single point with density of states (12 atoms, 405 k-points, 2,048-point k-mesh for the density of states): 2.7 min on 16 vCPUs (AMD EPYC)."]}}